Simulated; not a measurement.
{"property": "capture of carriers at a defect's level", "host": "monoclinic HfO₂", "formula": "HfO2", "space_group": "P2_1/c", "defect": "a vacancy of O next to a vacancy of O", "symbol": "v_O–v_O", "level": "(+1/0)", "lies_on": "site 1 of O's 2 kinds (4 Hf at a mean 2.20 Å in the crystal) and site 2 of O's 2 kinds (3 Hf at a mean 2.08 Å in the crystal)", "series": ["Capture at the levels of v_O–v_O in monoclinic HfO₂", "Capture at the (+1/0) level of v_O in monoclinic HfO₂, alone and with a neighbouring defect"], "method": "Every value is calculated by DFT, and not measured, in our plane-wave PAW DFT code. Each is under its method's name: the screened hybrid HSE06; DD-r²SCAN, which is r²SCAN with a share of 1/ε∞ = 0.22 of unscreened exact exchange; the middle-range hybrid HISS; or plain r²SCAN, whose gap is too narrow. The cell has 144 sites, on r²SCAN's lattice, with one mean-value k-point and smooth cutoffs centred on 510 eV (HSE06 and HISS) and 540 eV (DD-r²SCAN and r²SCAN). Each charge's start came from a search of many sites, shapes and spins in r²SCAN and HSE06, on an earlier build. HSE06 relaxed those starts. To find two states that a downhill path joins, one charge's structure is then given the other charge and relaxed. Each method relaxed both states at those spins, and followed each along the line through the minima, with closed shells kept unpolarised. Lower electronic states were searched for at both minima's structures, and not at the other points. The points take a looser SCF tolerance than the default, which moved a test's energy by under 0.2 meV. Where the carrier leaves its orbital on the defect, the difference of the two curves is extended as a straight line. Levels have Kumagai and Oba's correction (Phys. Rev. B 89, 195205), and count from that method's own band edges. The ions beyond the cell are added, as a second vibration that a point charge displaces, to the relaxation energies, Huang–Rhys factors, light, barriers and cross-sections. Cross-sections follow Alkauskas, Yan and Van de Walle (Phys. Rev. B 90, 075202), on each method's anharmonic curves. All take HSE06's electron–phonon coupling with the bands within 26 meV of the edge, uncorrected for the cell's charge, and a point charge's Sommerfeld factor at HSE06's harmonic mean mass. That analysis is by our own code. There is no spin–orbit coupling, dispersion term, vibrational entropy or narrowing of the gap by vibrations.", "lab_check": {"result": "This kind missed most of the marks that were set before it was compared with measurements. Only its levels passed. The figures are HSE06's, mostly for Si, Ge and GaN, and no gate oxide or silicon nitride was checked.", "levels": "Passed in HSE06 and DD-r²SCAN, and missed in the other two. 55 of 57 were found, and missed by 0.13 eV on average (10% of the gap), and by up to 0.67. DD-r²SCAN's missed by 0.13, HISS's by 0.18 and r²SCAN's by 0.28. Differences within a host missed by 0.14 eV, which is 90% of their mean size, though those over 0.2 eV had the right sign in 93% of pairs. The only three in oxides (Ga₂O₃ and ZnO) were all about 0.4 eV too shallow (34 to 71% of their depth). HSE06's gaps of GaN and AlN are 8% too narrow, and the other hybrids' 5 to 16% too wide. Oxides' gaps may be further off.", "relaxation_energies": "Missed. 20 were too large by 0.17 eV on average (53% of the measured mean), as an offset and not a factor, and the other hybrids' were larger still. In GaN about 0.07 eV of that comes from how the measured ones are defined. Changes within a host were good to 28%, and those over 0.1 eV had the right sign in 96% of pairs. Ten phonon energies were 37% too low, largely as they leave out the ions beyond the cell.", "light": "Missed. All 16 energies were too low, by 0.45 eV on average (17%; DD-r²SCAN's missed by 12% and HISS's by 11%) and by up to 1.3 in ZnO, though changes over 0.2 eV within a host all had the right sign. Ten widths in GaN were within 11% on average, but their order was unreliable.", "cross_sections": "Missed badly. 30 of 44 got a value. The 16 that release under three times their relaxation energy were off by a median factor of 10, and by up to 10⁵. The other 14 were off by a median factor of about 6,000, and by up to 10¹⁰ or more, nearly all too low, as were all 7 at attractive centres.", "barriers": "Missed. The cross-sections' own had a value for only 11, which missed by 0.02 eV on average, or as much as their size. Of the 16 classical barriers on the curves, 8 were under 0.1 eV, and the rest were 0.12 to 2.3 eV. So a high barrier or a small cross-section here doesn't show that the real capture is slow."}, "known_error": "A random sample, of 69 levels of 25 defects, was repeated in HSE06 in a cell about twice as large, at one k-point. In gaps over 2 eV the levels moved by 0.3% of the gap on average, the relaxation energies by 1.5% of their mean and the barriers by 5% of theirs. In narrower gaps those were 1.3%, 7% and 27%, the last mostly in a few cases. Cross-sections typically moved under twofold, but at worst by over 10⁵ (in Ge). By the later, fuller set of those repeats, about one in nine distances between the minima, and one in seven Huang–Rhys factors, moved by 10% or more. Searching 26 crossings in all coordinates changed their barriers by about 20% of their mean, and lowered 5 by over 0.1 eV. In a small cell, VASP's HSE06 repeated 172 sums of the two relaxation energies to 0.3% of their mean in the wider gaps, and to 0.5% in the narrower. In one more it ended in another electronic state, and was 55% higher. A barrier that rests on an extended curve is rough. Searching 61 defects again, with three times the random moves, found a lower state at 7 of their 183 stable charges (4%).", "definitions": "Q is the mass-weighted distance along the straight line from the higher charge's minimum (x = 0) to the lower's (x = 1). A charge's relaxation energy is its energy at the other's structure above its own minimum. Its phonon energy is from the cell's curvature along Q about that minimum, and its Huang–Rhys factor counts the phonons in its relaxation. A barrier on the curves is the least classical energy at which the two states meet, with the carrier at its band's edge. Tunnelling or a crossing off the line can make a real activation energy far lower, and a repulsive centre's field adds to it. Marcus's is (released − λ)²/4λ, for the mean relaxation energy λ, where the two are within twofold. A capture is inverted if it releases more than the final charge's relaxation energy. Light's energies are vertical ones, between the level and that band's edge. They're given where they lie in the gap and both charges keep the carrier on the defect, and don't show that it glows. A width is at half height, for a Gaussian. It takes one vibration along the line for all those in the cell, and so is narrower than they would give wherever soft and stiff ones both take part. A cross-section is for direct capture by many phonons alone, into one final structure, and is the coefficient over √(3kT/m), with the density-of-states mass. It leaves out capture through excited or hydrogen-like states, other vibrations, Auger capture and light, so a real one can be far larger. The carrier is taken to be in its band, though many oxides trap holes by themselves. A host's atom between the sites, with an empty site beside it, has sometimes just swung aside by about 1 Å, with its bonds whole. A small v is a vacancy.", "notes_with_values_in_HSE06_unless_they_name_another_method": ["In this host HSE06 traps a hole with no defect, about 0.11 eV from its band's edge. So a defect binds one only by as much as its level is deeper than that."], "band_gap_eV": {"HSE06": 5.72, "DD-r²SCAN": 6.58, "HISS": 6.58, "r²SCAN": 4.59}, "level_above_valence_band_eV": {"HSE06": 4.15, "DD-r²SCAN": 4.68, "HISS": 4.81, "r²SCAN": 3.4}, "distance_between_the_minima_u½Å": {"HSE06": 3.01, "DD-r²SCAN": 2.97, "HISS": 3.01, "r²SCAN": 2.9}, "longest_move_of_an_atom_Å": {"HSE06": 0.15, "DD-r²SCAN": 0.15, "HISS": 0.15, "r²SCAN": 0.14}, "part_of_each_relaxation_energy_from_ions_beyond_the_cell_eV": 0.28, "states": [{"charge": 1, "net_spin_μB": 1, "structure_in_HSE06": "A 3-fold site of O is empty. A 4-fold site of O is empty. The two empty sites are 2.53 Å apart.", "relaxation_energy_eV": {"HSE06": 0.79, "DD-r²SCAN": 0.8, "HISS": 0.84, "r²SCAN": 0.74}, "phonon_energy_meV": {"HSE06": 22, "DD-r²SCAN": 23, "HISS": 23, "r²SCAN": 22}, "Huang_Rhys_factor": {"HSE06": 26.0, "DD-r²SCAN": 26.0, "HISS": 28.0, "r²SCAN": 25.0}}, {"charge": 0, "net_spin_μB": 0, "structure_in_HSE06": "A 3-fold site of O is empty. A 4-fold site of O is empty. The two empty sites are 2.53 Å apart.", "relaxation_energy_eV": {"HSE06": 0.76, "DD-r²SCAN": 0.77, "HISS": 0.8, "r²SCAN": 0.71}, "phonon_energy_meV": {"HSE06": 21, "DD-r²SCAN": 22, "HISS": 22, "r²SCAN": 21}, "Huang_Rhys_factor": {"HSE06": 26.0, "DD-r²SCAN": 26.0, "HISS": 27.0, "r²SCAN": 24.0}}], "electron_capture": {"reaction": "v_O–v_O(+1) + e⁻ → v_O–v_O(0)", "centre": "attractive", "energy_released_eV": {"HSE06": 1.57, "DD-r²SCAN": 1.9, "HISS": 1.77, "r²SCAN": 1.19}, "barrier_on_the_curves_eV": {"r²SCAN": 0.09}, "Marcus's_barrier_eV": {"HSE06": 0.2, "DD-r²SCAN": 0.4, "HISS": 0.28, "r²SCAN": 0.07}, "emitted_light_eV": {"HSE06": 0.81, "DD-r²SCAN": 1.13, "HISS": 0.97, "r²SCAN": 0.48}, "its_width_at_0_K_eV": {"HSE06": 0.43, "DD-r²SCAN": 0.43, "HISS": 0.44}, "absorbed_light_that_frees_the_carrier_eV": {"HSE06": 2.36, "DD-r²SCAN": 2.71, "HISS": 2.61, "r²SCAN": 1.93}, "doubts_on_the_cross_section": "With the coupling at v_O–v_O(+1) instead, HSE06 gives 5e-19 cm². An attractive centre often captures much faster through its hydrogen-like states.", "direct_multiphonon_cross_section_at_300_K_cm²": {"HSE06": 4.9e-17, "DD-r²SCAN": 6.1e-19, "HISS": 7.7e-18, "r²SCAN": 1.2e-15}, "its_range_among_the_hybrids_in_decades": 1.9, "in_HSE06": {"coupling_eV_per_u½Å": 0.0058, "coupling_taken_at": "v_O–v_O(0)", "Sommerfeld_factor_at_300_K": 10.0, "coefficient_at_300_K_cm³_per_s": 4.6e-10, "cross_section_cm²": {"150 K": 3.5e-17, "450 K": 8.5e-17}, "its_activation_energy_near_300_K_eV": 0.03}}, "hole_capture": {"reaction": "v_O–v_O(0) + h⁺ → v_O–v_O(+1)", "centre": "neutral", "energy_released_eV": {"HSE06": 4.15, "DD-r²SCAN": 4.68, "HISS": 4.81, "r²SCAN": 3.4}, "barrier_rests_on_an_extended_curve_in": "HSE06, DD-r²SCAN and HISS", "barrier_on_the_curves_eV": {"HSE06": "over 2.5", "DD-r²SCAN": "over 2.5", "HISS": "over 2.5"}, "Marcus's_barrier_eV": {"HSE06": "over 2.5", "DD-r²SCAN": "over 2.5", "HISS": "over 2.5", "r²SCAN": 2.47}, "emitted_light_eV": {"HSE06": 3.36, "DD-r²SCAN": 3.87, "HISS": 3.97, "r²SCAN": 2.66}, "its_width_at_0_K_eV": {"HSE06": 0.44, "DD-r²SCAN": 0.44, "HISS": 0.45, "r²SCAN": 0.43}, "absorbed_light_that_frees_the_carrier_eV": {"HSE06": 4.91, "DD-r²SCAN": 5.45, "HISS": 5.6, "r²SCAN": 4.11}, "doubts_on_the_cross_section": "In HSE06 the capture releases over three times its relaxation energy, where one vibration gives far too little, and other routes usually take over. The coupling along the line is very weak, as it is where symmetry forbids it, so other vibrations, or a band just past the edge, may carry the capture.", "direct_multiphonon_cross_section_at_300_K_cm²": {"HSE06": "under 1e-24", "DD-r²SCAN": "under 1e-24", "HISS": "under 1e-24", "r²SCAN": "under 1e-24"}, "in_HSE06": {"coupling_eV_per_u½Å": 0.001, "coupling_taken_at": "v_O–v_O(+1)", "Sommerfeld_factor_at_300_K": 1.0}}, "agreement_between_methods": {"the_level_lies": {"in the gap's upper half": "HSE06, DD-r²SCAN, HISS and r²SCAN"}, "the_lower_barrier_on_the_curves_is": {"the electron's": "HSE06, DD-r²SCAN, HISS and r²SCAN"}, "the_electron's_capture_is": {"inverted": "HSE06, DD-r²SCAN, HISS and r²SCAN"}, "the_hole's_capture_is": {"inverted": "HSE06, DD-r²SCAN, HISS and r²SCAN"}, "range_of_λ_among_the_hybrids_as_percent_of_its_mean": 5}, "atoms_in_HSE06": {"orbital_that_takes_the_carrier": "By Löwdin's projections at x = 0.5 and one k-point, which can make like atoms differ, it has 25% on Hf4 (mostly d), 22% on Hf2 (mostly d), 21% on Hf1 (mostly d) and 8% on Hf3 (mostly d), and 2% on the half of the atoms that is furthest from the defect.", "bonds_and_near_distances_that_change_most_Å_from_+1_to_0": ["Hf1–Hf2 4.051 → 3.808", "Hf4–Hf1 3.518 → 3.322", "Hf1–O11 2.163 → 2.347", "Hf4–Hf2 3.426 → 3.304", "O13–Hf2 2.183 → 2.269", "O12–Hf2 2.085 → 2.157", "Hf4–O10 2.114 → 2.176", "Hf6–O11 2.271 → 2.228", "Hf3–O14 2.104 → 2.139"], "shortest_distances_between_a_vacancy's_neighbours_Å": ["Hf–Hf 3.43 → 3.30 (3.31 in the perfect crystal)", "Hf–Hf 3.52 → 3.32 (3.41 in the perfect crystal)", "Hf–Hf 3.47 → 3.41 (3.44 in the perfect crystal)", "Hf–Hf 3.47 → 3.42 (3.44 in the perfect crystal)", "Hf–Hf 3.47 → 3.43 (3.46 in the perfect crystal)", "Hf–Hf 3.59 → 3.55 (3.56 in the perfect crystal)"], "columns": "atom | place at x = 0, in Å from the defect's middle | move to x = 1, in Å | moments at x = 0 and 1, in μB | Bader charges likewise", "nearest_atoms": ["Hf1 | 0.03 1.33 -1.20 | -0.08 -0.11 0.07 | 0.17 0.00 | 2.21 2.01", "Hf2 | -2.97 -1.35 -0.75 | 0.10 0.05 0.02 | 0.24 0.00 | 2.57 2.43", "Hf3 | 1.81 1.73 1.90 | -0.02 -0.03 -0.03 | 0.09 0.00 | 2.61 2.53", "Hf4 | -0.41 -0.90 1.48 | 0.00 0.04 -0.05 | 0.22 0.00 | 1.81 1.65", "Hf5 | 2.22 -1.32 -0.75 | -0.01 0.01 0.02 | 0.04 0.00 | 2.64 2.62", "O1 | -2.12 -1.93 1.09 | 0.00 0.00 0.03 | 0.02 0.00 | -1.39 -1.38", "O2 | 0.71 2.69 0.25 | -0.02 -0.02 -0.01 | 0.01 0.00 | -1.43 -1.43", "O3 | 1.58 0.18 -2.10 | -0.02 0.00 0.02 | 0.00 0.00 | -1.43 -1.43", "O4 | 0.73 0.15 3.03 | 0.00 0.01 0.01 | 0.01 0.00 | -1.43 -1.43", "O5 | -0.78 0.53 -2.96 | 0.01 0.04 -0.04 | 0.02 0.00 | -1.38 -1.38", "O6 | 0.66 -2.42 0.25 | 0.02 -0.02 0.00 | 0.01 0.00 | -1.43 -1.43", "O7 | -1.74 2.27 -1.39 | -0.01 0.02 -0.01 | 0.01 0.00 | -1.37 -1.37", "O8 | -1.58 0.62 2.11 | 0.00 0.02 0.02 | 0.01 0.00 | -1.37 -1.37", "O9 | -1.68 -2.74 -1.48 | -0.01 -0.04 0.01 | 0.01 0.00 | -1.37 -1.37", "O10 | 0.25 -2.36 2.86 | 0.00 0.00 0.00 | 0.01 0.00 | -1.40 -1.41", "O11 | 1.09 2.82 -2.36 | 0.02 0.03 -0.01 | 0.01 0.00 | -1.40 -1.40", "Hf6 | 2.26 3.88 -0.73 | -0.03 -0.02 -0.01 | 0.00 0.00 | 2.77 2.77", "O12 | -4.45 -2.44 0.23 | 0.02 0.02 0.01 | 0.01 0.00 | -1.39 -1.40", "O13 | -4.03 -2.37 -2.37 | 0.01 0.01 -0.01 | 0.01 0.00 | -1.40 -1.41", "O14 | 2.54 2.37 3.77 | -0.01 -0.01 0.00 | 0.00 0.00 | -1.35 -1.36"]}, "curves_in_HSE06": {"columns": "x | Q in u½Å | the cell's energy in eV above its own minimum, of v_O–v_O(+1) | of v_O–v_O(0). Brackets mark a point that the curve leaves out, as one charge's electrons are changing their state there or before it, and a dash one that wasn't obtained.", "points": ["-2.03 | -6.11 | 2.637 | (4.327)", "-1.54 | -4.64 | 1.428 | (3.060)", "-1.04 | -3.14 | 0.618 | 1.975", "-0.52 | -1.57 | 0.147 | 1.092", "0.00 | 0.00 | 0.000 | 0.474", "0.25 | 0.75 | 0.033 | 0.268", "0.50 | 1.50 | 0.129 | 0.120", "0.75 | 2.26 | 0.288 | 0.030", "1.00 | 3.01 | 0.509 | 0.000", "1.54 | 4.63 | 1.198 | 0.144", "2.10 | 6.31 | 2.217 | 0.611", "2.64 | 7.95 | 3.542 | 1.414", "3.20 | 9.62 | (5.234) | 2.617"]}, "host_crystal": {"primitive_cell_Å": ["5.1136 0.0000 -0.0068", "0.0000 5.1816 0.0000", "-0.8647 0.0000 5.2237"], "supercell_matrix": [[-1, 2, -1], [1, 2, 1], [2, -1, -1]], "nearest_image_Å": 12.4, "means_over_directions_in_r²SCAN": {"optical_permittivity": 4.55, "static_permittivity": 17.6, "mean_longitudinal_optical_phonon_meV": 83}, "masses_of_one_band_and_valley_in_HSE06": {"electron": {"density_of_states": 1.6, "harmonic_mean": 1.3}, "hole": {"density_of_states": 3.1, "harmonic_mean": 2.7}}}, "run_times": ["HSE06 relaxation and search for lower electronic states in our DFT code, 3 runs (142 atoms): 32 to 37 s each on one H100.", "HSE06 in our DFT code: both charges' relaxations, the points of both curves, and the searches for lower electronic states (142 atoms): 280 s on one H100.", "HSE06 relaxation of the perfect supercell, and band edges in the primitive cell, in our DFT code (144 atoms): 19 s on one H200.", "HSE06 electron–phonon couplings with the band edges in our DFT code (142 atoms): 162 s on one H100.", "DD-r²SCAN in our DFT code: both charges' relaxations, the points of both curves, and the searches for lower electronic states (142 atoms): 295 s on one H100.", "DD-r²SCAN relaxation of the perfect supercell, and band edges in the primitive cell, in our DFT code (144 atoms): 17 s on one H200.", "HISS in our DFT code: both charges' relaxations, the points of both curves, and the searches for lower electronic states (142 atoms): 278 s on one H100.", "HISS relaxation of the perfect supercell, and band edges in the primitive cell, in our DFT code (144 atoms): 49 s on one H200.", "r²SCAN in our DFT code: both charges' relaxations, the points of both curves, and the searches for lower electronic states (142 atoms): 1,593 s on 32 vCPUs (AMD EPYC 9755).", "r²SCAN relaxation of the perfect supercell, and band edges in the primitive cell, in our DFT code (144 atoms): 20 s on 32 vCPUs (AMD EPYC)."]}